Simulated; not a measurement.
{"formula": "BeP2", "space_group": "C2/c", "property": "point defect", "of": {"defect": "As on P's site", "site": ["P", "4e", 0, 0.5578, 0.25]}, "method": {"name": "r²SCAN supercell at one k-point, searched from several starting structures in PBEsol, corrected for its size, and set against HSE06's band edges", "program": "VASP 6.6.1, with our DFT code for the band edges and the permittivity, and pydefect 0.10.1 for the correction", "known_error": "This sort of defect wasn't checked systematically, but donors' levels deeper than 0.1 eV were 0.4 eV from measured ones on average, and anion vacancies' 0.6 eV; formation energies were 0.5 eV off for Schottky and Frenkel pairs, nearly all in halides, and a like calculation of neutral oxygen vacancies was 0.8 eV off."}, "notes": ["An electron that might trap itself beside it wasn't sought. Only the nearest neighbours are listed, so longer bonds may be left out."], "structure": {"cell": {"a": 10.041, "b": 10.04, "c": 7.923, "beta": 108.42}, "sites": [["Be", "8f", 0.0835, 0.1864, 0.0765], ["Be", "8f", 0.1703, 0.4394, 0.4269], ["P", "4e", 0, 0.067, 0.25], ["P", "4e", 0, 0.5578, 0.25], ["P", "8f", 0.0807, 0.312, 0.5796], ["P", "8f", 0.1659, 0.064, 0.9158], ["P", "8f", 0.2462, 0.3122, 0.2531]], "relaxed_in": "r²SCAN", "starting_structure": "a calculated one from the Materials Project"}, "values": {"host_band_gap_eV": 1.55, "stable_charges": [0], "transition_levels": [], "formation_energy_with_fermi_level_at_valence_band_top_eV": {"0": 0.07}, "formation_energy_with_fermi_level_in_mid_gap_eV": 0.07, "growth_for_these_energies": {"favours_the_defect": "most", "chemical_potentials_from_elements_at_0_K_eV": {"As": -0.24, "P": -0.49}, "in_equilibrium_with": ["solid BeAs₂ (structure by analogy)"]}}, "ground_state": {"method": "r²SCAN", "program": "our DFT code", "energy_above_hull_meV_per_atom": 0, "magnetic_order": "none"}, "notes_on_the_results": {"notes": ["Charges from +2 to −2 were calculated, in a supercell of 72 atoms whose images lie 10.0 Å apart. There, at one mean-value k-point, away from Γ, VASP relaxed 14 defect structures with PBEsol, and then, with r²SCAN, the best at each charge that the defect held. A relaxation stops, often at its first step in the second functional, once it is predicted to gain under 4 meV more in the first or 8 meV in the second, and that gain is counted. One that runs out of steps may have up to 50 meV left. The size correction (after Kumagai and Oba) uses a static permittivity of 9.2 to 9.4 by axis. Of three sites it is on the one that is lowest at a charge of 0, by 0.03 and 0.12 eV in PBEsol. Its other charges were started only there, and on another site its levels may differ. Of the five sites that P has, only three were calculated.", "Aligned by the mean electrostatic potential, HSE06's valence-band top lies 0.36 eV below r²SCAN's, and its conduction-band bottom 0.12 eV above r²SCAN's, whose gap is 1.07 eV with the supercell's settings. Unless it is said below, a deep level stays put while those edges move, so its depth changes by that edge's shift.", "The defect is neutral at every Fermi level, with no level in the gap.", "At a charge of 0, it has 2 Be at 2.25 Å and 2 P at 2.31 Å, where P had 2 Be at 2.19 Å and 2 P at 2.21 Å.", "The remaining notes are on the crystal's structure and ground state.", "At its size, the gap in r²SCAN is typically 20 to 40% too narrow, by our tests, and can be under half the real one."]}, "run_times": {"this_property": ["Our DFT code, r²SCAN single point (24 atoms, 32 k-points): 19 s on 4 vCPUs (Intel Xeon).", "Our DFT code, HSE06 single point with band energies (24 atoms, 45 k-points, bands at 4 k-points): 2.4 min on 16 vCPUs (AMD EPYC).", "Our DFT code, r²SCAN single point with band energies (24 atoms, 48 k-points, bands at 4 k-points): 22 s on 4 vCPUs (Intel Xeon).", "Our DFT code, r²SCAN DFPT Γ-point phonons, permittivity and Born charges with their ground state (24 atoms, 60 k-points, further k-points of its own for the field's response): 52 s on 16 vCPUs (AMD EPYC).", "pydefect, finite-size charge corrections, 11 runs: 2 to 3 s each on 4 vCPUs (AMD EPYC), summing to 26 s.", "Its runs, timed or not, include those on the perfect crystal, and any on an element, but not those behind its hull of competing phases."]}}